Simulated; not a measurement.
{"material": "amorphous SiO₂/largely crystalline HfO₂ with an oxide layer of 50% Sm and 50% Sr", "family": "dipole layers between amorphous silica and largely crystalline hafnia", "design": {"dopant": "Sm", "codopant": "Sr", "share": 50}, "added_cations_1e14_per_cm2": {"Sm": 3.63, "Sr": 3.63}, "method": "Learned potentials made this structure. NEP89 quenched the two films, and PET-MAD relaxed them, and then, with every mass set to 25 u, melted the middle of the stack at 5000 K, held it at 3200 K for 4.5 ps, cooled it to 1400 K in 9 ps and then to 100 K, and relaxed it. r²SCAN in our DFT code at 500 eV (PAW, Γ point, dipole correction) then relaxed it for up to 12 steps, towards 0.12 eV/Å. Atoms tagged 0 stayed where the potentials put them, and those tagged 2 moved as one body. The undoped stacks' and crystalline oxides' values were calculated beforehand in our DFT code, with the same PAW files. A threshold shift is the vacuum step of a blank, which is the same stack with a layer of HfO₂, less this stack's. The learned potential is poor for open 4f shells, so it melted Y in place of Sm, and only the DFT relaxation tells the two apart. There Sm is trivalent, with its 4f electrons held in the core, so their levels are left out of the gap.", "check_against_measurements": "This method missed its check: for six elements, differences between mean shifts were 0.32 V off, where 0.25 was allowed and predicting no change gives 0.44. That supports a large change's direction, and not its size. The other quantities are unchecked. No measured shift was compared for Sm. Measured with Sr alone, in other stacks: the most negative of five caps of unknown dose (Kirsch et al., Applied Physics Letters, 2008), whose shifts were 0.25 to 0.6 V in size (Sivasubramani et al., VLSI Symposium 2007).", "limits": "There is no silicon channel, gate metal or fixed charge, and the layer was put at the interface by hand. The potentials have no explicit long-range electrostatics. PET-MAD's energies favour large dipoles more than r²SCAN's do, so it probably exaggerates differences between layers. The slab's free faces can set its gap. The melt's height is fixed by an assumed volume for each oxide, which the added thickness mostly repeats.", "note": "This is one small glass. Its step scatters from glass to glass by 0.6 to 1.2 V, depending on the layer, so only the mean of many is a prediction. A state's shares are as our DFT code divides it among the atoms, and another division would give other shares.", "caution": "Some of these results are doubtful; see the notes after them.", "zero_of_the_shifts": "The blank only adds HfO₂ to HfO₂, which should shift nothing, yet its vacuum step lies 0.26 ± 0.05 V from that of the stack with no layer, for an unknown cause. So the zero of these shifts is unsure by about that much, and those from the blank were mostly more negative than the measured ones.", "threshold_shift_of_all_cells_V": {"mean": -0.923, "standard_error": 0.067, "cells": 128, "mean_from_the_stack_with_no_layer": -0.659}, "r2SCAN": {"vacuum_step_hafnia_less_silica_eV": 0.579, "slab_gap_eV": 3.371, "highest_filled_state_shares": {"O": 0.95, "Si": 0.0, "Hf": 0.04, "Sr": 0.0, "Sm": 0.0}, "lowest_empty_state_shares": {"O": 0.67, "Si": 0.21, "Hf": 0.01, "Sr": 0.09, "Sm": 0.03}, "threshold_shift_V": -2.401, "largest_force_left_eV_per_angstrom": 0.082, "dopants": {"Sm": {"effective_coordination_number": 4.66, "oxygen_bond_angstrom": 2.273, "share_of_its_oxygens_on_Si": 0.19, "share_of_its_oxygens_on_Hf": 0.75}, "Sr": {"effective_coordination_number": 4.43, "oxygen_bond_angstrom": 2.442, "share_of_its_oxygens_on_Si": 0.38, "share_of_its_oxygens_on_Hf": 0.56}}, "Si_O_Si_bridges": 45, "oxygens_on_one_Si": 6, "O_O_bonds": 0}, "structure_from_the_learned_potentials": {"cell_angstrom": [10.5, 10.5, 29.0], "elements": "O O Si O O O O O O Si Si Si Si O O Si O Si O O O Si Si O O Si O O Si O O O O Si O Si Si O O Si O O O O O O O O Si O O O Si O O O O Si Si Si Si O Si Si O O O O O Si O O Hf O O Hf O Hf Hf O O O Hf Hf O O Hf O Hf O Hf O O O Hf O Hf O O O O O Hf O O O O O O O O O O O O O O O O Hf O O Hf Hf O O O Hf O O Hf Hf O O O Hf O O Hf Hf O Hf Hf Hf O Sr O Sr Sm O Sm O Sm O Sm O Sr O O O O Sr", "tags": "110010010100100011101110111010101001111001101001011001010110000100111010212121212121211122222212111112212222111211112111111211222211222212212122111111111111111111", "positions_angstrom": [[8.303, 3.74, 13.716], [4.228, 8.473, 9.838], [0.344, 5.976, 6.118], [9.718, 9.804, 5.307], [2.944, 2.342, 8.863], [4.152, 6.838, 7.805], [7.251, 0.693, 5.191], [9.466, 4.946, 11.595], [0.529, 8.757, 7.426], [6.88, 0.271, 11.244], [0.458, 9.596, 8.798], [3.5, 6.407, 6.378], [3.328, 5.627, 11.203], [6.832, 5.11, 6.668], [0.654, 3.058, 7.85], [5.507, 4.121, 6.537], [6.933, 10.492, 9.643], [9.105, 8.598, 11.12], [8.102, 5.518, 9.134], [6.113, 8.684, 7.811], [1.007, 2.136, 10.516], [4.232, 3.274, 9.281], [8.195, 5.514, 10.756], [4.323, 5.068, 5.921], [10.378, 8.421, 12.113], [1.115, 9.274, 12.759], [2.622, 4.616, 12.274], [5.189, 3.599, 8.045], [1.325, 2.041, 8.921], [5.562, 2.706, 5.665], [4.277, 6.495, 12.187], [8.28, 10.356, 7.394], [7.224, 1.85, 11.708], [6.818, 10.139, 8.078], [4.544, 0.043, 5.275], [1.166, 1.898, 12.118], [3.505, 3.482, 13.116], [5.62, 10.266, 12.018], [9.648, 9.087, 9.668], [5.759, 1.071, 5.828], [3.595, 9.379, 7.425], [2.321, 6.714, 10.499], [5.243, 2.548, 10.311], [9.48, 6.137, 7.048], [2.665, 2.137, 12.718], [8.721, 3.647, 7.399], [3.735, 7.748, 5.416], [1.731, 9.22, 9.705], [0.486, 8.895, 5.791], [0.075, 2.821, 12.851], [8.177, 7.184, 11.134], [1.92, 6.02, 6.596], [4.563, 8.34, 8.229], [6.91, 4.579, 11.217], [1.916, 9.595, 5.347], [3.828, 4.684, 9.986], [0.292, 7.362, 5.222], [2.739, 8.284, 10.514], [6.177, 3.127, 11.516], [8.717, 0.44, 5.923], [3.476, 9.358, 5.797], [0.119, 4.393, 5.64], [10.071, 3.192, 6.634], [9.701, 4.218, 13.099], [9.642, 1.796, 5.921], [0.574, 0.648, 8.422], [2.543, 8.778, 12.073], [0.816, 0.345, 12.512], [5.094, 3.372, 12.715], [8.234, 5.179, 7.535], [8.146, 9.76, 11.783], [5.866, 0.78, 7.424], [6.56, 5.859, 22.282], [8.548, 3.042, 17.8], [4.812, 6.972, 21.991], [6.64, 6.872, 18.308], [6.559, 4.486, 23.754], [4.806, 4.158, 19.669], [1.313, 3.195, 23.382], [8.459, 5.66, 18.214], [3.062, 4.486, 23.753], [6.547, 0.254, 20.258], [8.312, 8.445, 23.378], [3.073, 1.568, 18.351], [1.314, 9.7, 21.795], [1.253, 0.373, 18.296], [8.313, 4.18, 19.617], [10.074, 3.091, 19.838], [3.06, 5.859, 22.28], [3.061, 9.736, 23.754], [10.062, 0.612, 22.278], [10.061, 4.488, 23.755], [3.062, 2.045, 23.809], [6.562, 7.295, 23.807], [1.315, 9.477, 19.73], [1.313, 4.45, 21.798], [10.049, 6.987, 18.65], [10.096, 5.617, 20.18], [4.813, 8.225, 17.872], [1.142, 8.228, 17.86], [10.461, 5.085, 14.24], [8.31, 4.45, 21.799], [8.312, 3.195, 23.382], [6.53, 8.318, 19.793], [10.062, 2.047, 23.806], [3.061, 7.295, 23.805], [4.812, 1.724, 21.992], [10.062, 7.298, 23.806], [3.021, 0.493, 16.41], [10.101, 8.356, 20.052], [10.149, 1.099, 16.23], [8.31, 9.7, 21.794], [8.2, 0.568, 18.264], [10.02, 0.372, 20.107], [4.945, 0.494, 18.244], [3.074, 0.356, 20.096], [8.311, 6.974, 21.991], [2.981, 5.625, 20.05], [6.602, 5.582, 20.064], [6.608, 1.888, 17.613], [8.4, 8.148, 18.1], [6.542, 3.079, 19.465], [9.982, 1.628, 18.307], [6.561, 0.609, 22.282], [4.515, 3.021, 17.77], [3.082, 3.048, 19.892], [10.061, 9.738, 23.748], [1.313, 8.445, 23.378], [4.811, 9.697, 21.797], [1.313, 1.727, 21.991], [8.221, 9.614, 19.671], [1.328, 4.194, 19.655], [4.812, 4.448, 21.796], [6.562, 2.045, 23.808], [6.562, 9.736, 23.753], [4.812, 8.443, 23.38], [3.053, 6.298, 16.193], [8.311, 1.726, 21.99], [3.061, 0.609, 22.282], [3.026, 6.853, 18.278], [1.311, 6.975, 21.99], [4.892, 9.535, 19.681], [10.06, 5.86, 22.282], [4.812, 3.194, 23.38], [6.591, 3.206, 16.08], [1.458, 4.255, 15.976], [3.47, 3.944, 14.647], [5.992, 8.096, 12.636], [4.968, 4.651, 16.232], [1.346, 8.842, 14.297], [4.86, 9.779, 16.232], [1.19, 5.632, 18.13], [3.026, 7.162, 14.17], [4.584, 8.396, 14.536], [1.113, 10.046, 16.263], [1.39, 2.881, 17.971], [8.357, 4.813, 15.912], [4.76, 5.63, 18.261], [6.548, 0.535, 16.042], [3.034, 8.337, 19.707], [6.498, 6.224, 16.364], [8.147, 1.496, 14.552]]}, "structure_after_r2SCAN": {"cell_angstrom": [10.5, 10.5, 29.0], "elements": "O O Si O O O O O O Si Si Si Si O O Si O Si O O O Si Si O O Si O O Si O O O O Si O Si Si O O Si O O O O O O O O Si O O O Si O O O O Si Si Si Si O Si Si O O O O O Si O O Hf O O Hf O Hf Hf O O O Hf Hf O O Hf O Hf O Hf O O O Hf O Hf O O O O O Hf O O O O O O O O O O O O O O O O Hf O O Hf Hf O O O Hf O O Hf Hf O O O Hf O O Hf Hf O Hf Hf Hf O Sr O Sr Sm O Sm O Sm O Sm O Sr O O O O Sr", "tags": "110010010100100011101110111010101001111001101001011001010110000100111010212121212121211122222212111112212222111211112111111211222211222212212122111111111111111111", "positions_angstrom": [[8.252, 3.754, 13.61], [4.225, 8.472, 9.823], [0.344, 5.976, 6.118], [9.718, 9.804, 5.307], [2.948, 2.228, 8.765], [4.152, 6.838, 7.805], [7.251, 0.693, 5.191], [9.438, 4.899, 11.504], [0.529, 8.757, 7.426], [6.836, 0.212, 11.253], [0.458, 9.596, 8.798], [3.5, 6.407, 6.378], [3.22, 5.586, 10.978], [6.832, 5.11, 6.668], [0.654, 3.058, 7.85], [5.507, 4.121, 6.537], [6.893, 10.48, 9.64], [9.065, 8.565, 11.059], [8.067, 5.515, 9.108], [6.113, 8.684, 7.811], [1.009, 2.155, 10.474], [4.176, 3.213, 9.21], [8.15, 5.483, 10.725], [4.323, 5.068, 5.921], [10.358, 8.354, 12.003], [1.078, 9.217, 12.662], [2.496, 4.561, 12.019], [5.189, 3.599, 8.045], [1.327, 2.023, 8.896], [5.562, 2.706, 5.665], [4.225, 6.387, 11.932], [8.28, 10.356, 7.394], [7.123, 1.813, 11.69], [6.818, 10.139, 8.078], [4.544, 0.043, 5.275], [1.119, 1.86, 12.067], [3.386, 3.513, 12.952], [5.604, 10.167, 12.038], [9.625, 9.073, 9.612], [5.759, 1.071, 5.828], [3.595, 9.379, 7.425], [2.233, 6.721, 10.323], [5.146, 2.536, 10.299], [9.48, 6.137, 7.048], [2.62, 2.104, 12.658], [8.721, 3.647, 7.399], [3.735, 7.748, 5.416], [1.744, 9.257, 9.681], [0.486, 8.895, 5.791], [0.028, 2.78, 12.795], [8.14, 7.156, 11.082], [1.92, 6.02, 6.596], [4.563, 8.34, 8.229], [6.856, 4.545, 11.158], [1.916, 9.595, 5.347], [3.654, 4.639, 9.753], [0.292, 7.362, 5.222], [2.723, 8.264, 10.46], [6.107, 3.109, 11.487], [8.717, 0.44, 5.923], [3.476, 9.358, 5.797], [0.119, 4.393, 5.64], [10.071, 3.192, 6.634], [9.67, 4.196, 13.018], [9.642, 1.796, 5.921], [0.574, 0.648, 8.422], [2.512, 8.717, 12.01], [0.786, 0.292, 12.405], [5.004, 3.396, 12.664], [8.234, 5.179, 7.535], [8.144, 9.741, 11.731], [5.866, 0.78, 7.424], [6.34, 5.78, 22.139], [8.342, 3.002, 17.708], [4.591, 6.894, 21.848], [6.434, 6.821, 18.196], [6.338, 4.407, 23.611], [4.584, 4.103, 19.534], [1.092, 3.117, 23.239], [8.233, 5.615, 18.105], [2.842, 4.408, 23.61], [6.328, 0.194, 20.091], [8.091, 8.367, 23.235], [2.859, 1.517, 18.238], [1.094, 9.622, 21.652], [1.032, 0.329, 18.183], [8.088, 4.127, 19.505], [9.851, 3.023, 19.742], [2.84, 5.78, 22.136], [2.84, 9.657, 23.611], [9.841, 0.534, 22.135], [9.841, 4.41, 23.612], [2.841, 1.967, 23.666], [6.341, 7.217, 23.664], [1.098, 9.407, 19.6], [1.092, 4.371, 21.655], [9.837, 6.929, 18.531], [9.873, 5.544, 20.039], [4.567, 8.173, 17.748], [0.939, 8.163, 17.756], [10.454, 5.094, 14.103], [8.089, 4.372, 21.656], [8.091, 3.116, 23.238], [6.313, 8.255, 19.647], [9.841, 1.969, 23.663], [2.84, 7.216, 23.661], [4.591, 1.645, 21.848], [9.841, 7.22, 23.663], [2.776, 0.544, 16.248], [9.886, 8.285, 19.93], [9.913, 1.166, 16.088], [8.089, 9.621, 21.651], [7.993, 0.509, 18.118], [9.791, 0.302, 19.962], [4.722, 0.448, 18.089], [2.866, 0.287, 19.948], [8.09, 6.896, 21.847], [2.769, 5.548, 19.898], [6.388, 5.512, 19.935], [6.409, 1.799, 17.51], [8.203, 8.108, 17.96], [6.314, 3.02, 19.32], [9.769, 1.594, 18.225], [6.34, 0.531, 22.138], [4.288, 2.982, 17.624], [2.867, 2.984, 19.761], [9.84, 9.66, 23.604], [1.092, 8.367, 23.235], [4.59, 9.618, 21.654], [1.092, 1.648, 21.848], [8.007, 9.551, 19.534], [1.098, 4.133, 19.538], [4.592, 4.369, 21.653], [6.342, 1.967, 23.664], [6.341, 9.658, 23.61], [4.591, 8.364, 23.237], [2.809, 6.206, 16.142], [8.091, 1.648, 21.847], [2.84, 0.531, 22.139], [2.814, 6.798, 18.18], [1.09, 6.897, 21.846], [4.67, 9.482, 19.538], [9.84, 5.782, 22.139], [4.592, 3.116, 23.237], [6.469, 3.113, 15.942], [1.284, 4.134, 15.912], [3.244, 4.141, 14.412], [5.879, 7.937, 12.62], [4.813, 4.622, 16.078], [1.225, 8.735, 14.178], [4.607, 9.707, 16.011], [0.949, 5.557, 17.999], [2.743, 6.846, 14.028], [4.37, 8.133, 14.372], [0.847, 10.018, 16.106], [1.152, 2.816, 17.874], [8.221, 4.766, 15.844], [4.586, 5.601, 18.139], [6.356, 0.468, 15.907], [2.814, 8.274, 19.601], [6.379, 6.216, 16.219], [7.941, 1.514, 14.505]]}, "notes_on_the_results": {"known_limit": "Where our DFT code holds a lanthanide's 4f shell in the core, it uses pslibrary's PAW files with an added f projector. That projector was set by agreement with VASP, so a repeat in VASP isn't wholly independent. "}, "run_times": ["melt and quench of 2 cells with the learned potential PET-MAD, 64 runs (162 atoms): 2,085 to 5,682 s each on 4 vCPUs (AMD EPYC, Intel Xeon).", "r²SCAN relaxation in our DFT code, 128 runs (162 atoms): 158 to 825 s each on 16 vCPUs (AMD EPYC, Intel Xeon).", "HSE06 single point in our DFT code, 4 runs (162 atoms): 717 to 1,024 s each on 16 vCPUs (Intel Xeon)."]}